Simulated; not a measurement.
{"series": "recombinative desorption, as the reaction changes (crystal: Si₀.₇₅Ge₀.₂₅; face: (001)-2×1; cover of the other sites: none; site: neighbouring atoms of two dimers in one row)", "what_changes": "the reaction", "about": "These values are gathered from the members' own records, and the series may have further members that aren't given here. A pair of members is compared in the methods that have both. The methods disagree on it if two put it in opposite orders, each by more than any stated margin, and it's otherwise too close to tell if one is within that margin. Signs are counted likewise. A percentage is null where the mean size is within the margin. Agreement between methods doesn't show that they're right.", "quantities": [{"quantity": "the largest rise on the whole way from the reactants to the products, any desorption included, in eV", "methods_and_checks": ["Plane-wave PAW DFT on slabs in the DFT code, with no zero-point terms. A learned potential proposed the structures, r²SCAN+rVV10 converged them, and any other method is a single point on those. This sort of step missed our check against measurements. Against 6 measured barriers to the desorption of H₂ from Si, Ge and diamond, and of HCl and HBr from Ge, with zero-point terms added and the lowest of our mechanisms for each, r²SCAN+rVV10 was off by 0.33 eV on average (15% of their mean size), and too high in 4. On the same structures the error was 0.34 eV (15%) in HSE06-D3(BJ), 0.43 eV (19%) in rev-vdW-DF2, 0.49 eV (21%) in RPBE. Of 8 differences over 0.3 eV between those cases, r²SCAN+rVV10 had the right sign in 8, and was off by 0.63 eV (39%) on average. Most of the references rest on desorption peaks with an assumed prefactor, and are uncertain by about 15%. The largest misses, on diamond, are each for one mechanism. RPBE has no dispersion term, so can put a state that dispersion binds, as it does a large adsorbed molecule, far too high. The methods' agreement is therefore also counted without it."], "members": [{"member": "Cl* + H* → HCl(g), at neighbouring atoms of two dimers in one row (Si–Cl and Si–H)", "note": "No saddle was found.", "r²SCAN+rVV10": 2.68, "HSE06-D3(BJ)": 2.56, "rev-vdW-DF2": 2.43, "RPBE": 2.09}, {"member": "H* + H* → H₂(g), at neighbouring atoms of two dimers in one row (Si–H and Si–H)", "r²SCAN+rVV10": 2.01, "HSE06-D3(BJ)": 1.94, "rev-vdW-DF2": 1.79, "RPBE": 1.8}], "agreement": {"margin": 0.03, "all methods but RPBE": {"on_each_member's_sign": {"agree": 2, "disagree": 0}, "on_each_pair's_order": {"agree": 1, "disagree": 0}}, "all methods": {"on_each_member's_sign": {"agree": 2, "disagree": 0}, "on_each_pair's_order": {"agree": 1, "disagree": 0}}, "HSE06-D3(BJ) against r²SCAN+rVV10": {"on_each_member's_sign": {"agree": 2, "disagree": 0}, "on_each_pair's_order": {"agree": 1, "disagree": 0}, "mean_difference": -0.095, "mean_absolute_difference_as_percent_of_the_mean_size": 4.1, "mean_absolute_difference_in_changes_between_members_as_percent_of_their_mean_size": 7.5}, "rev-vdW-DF2 against r²SCAN+rVV10": {"on_each_member's_sign": {"agree": 2, "disagree": 0}, "on_each_pair's_order": {"agree": 1, "disagree": 0}, "mean_difference": -0.235, "mean_absolute_difference_as_percent_of_the_mean_size": 10.0, "mean_absolute_difference_in_changes_between_members_as_percent_of_their_mean_size": 4.5}, "RPBE against r²SCAN+rVV10": {"on_each_member's_sign": {"agree": 2, "disagree": 0}, "on_each_pair's_order": {"agree": 1, "disagree": 0}, "mean_difference": -0.4, "mean_absolute_difference_as_percent_of_the_mean_size": 17.1, "mean_absolute_difference_in_changes_between_members_as_percent_of_their_mean_size": 56.7}}}, {"quantity": "the reaction energy, in eV", "methods_and_checks": ["Plane-wave PAW DFT on slabs in the DFT code, with no zero-point terms. A learned potential proposed the structures, r²SCAN+rVV10 converged them, and any other method is a single point on those. This sort of step missed our check against measurements. Against 6 measured barriers to the desorption of H₂ from Si, Ge and diamond, and of HCl and HBr from Ge, with zero-point terms added and the lowest of our mechanisms for each, r²SCAN+rVV10 was off by 0.33 eV on average (15% of their mean size), and too high in 4. On the same structures the error was 0.34 eV (15%) in HSE06-D3(BJ), 0.43 eV (19%) in rev-vdW-DF2, 0.49 eV (21%) in RPBE. Of 8 differences over 0.3 eV between those cases, r²SCAN+rVV10 had the right sign in 8, and was off by 0.63 eV (39%) on average. Most of the references rest on desorption peaks with an assumed prefactor, and are uncertain by about 15%. The largest misses, on diamond, are each for one mechanism. RPBE has no dispersion term, so can put a state that dispersion binds, as it does a large adsorbed molecule, far too high. The methods' agreement is therefore also counted without it."], "members": [{"member": "Cl* + H* → HCl(g), at neighbouring atoms of two dimers in one row (Si–Cl and Si–H)", "r²SCAN+rVV10": 2.68, "HSE06-D3(BJ)": 2.56, "rev-vdW-DF2": 2.43, "RPBE": 2.09}, {"member": "H* + H* → H₂(g), at neighbouring atoms of two dimers in one row (Si–H and Si–H)", "r²SCAN+rVV10": 1.81, "HSE06-D3(BJ)": 1.71, "rev-vdW-DF2": 1.54, "RPBE": 1.39}], "agreement": {"margin": 0.03, "all methods but RPBE": {"on_each_member's_sign": {"agree": 2, "disagree": 0}, "on_each_pair's_order": {"agree": 1, "disagree": 0}}, "all methods": {"on_each_member's_sign": {"agree": 2, "disagree": 0}, "on_each_pair's_order": {"agree": 1, "disagree": 0}}, "HSE06-D3(BJ) against r²SCAN+rVV10": {"on_each_member's_sign": {"agree": 2, "disagree": 0}, "on_each_pair's_order": {"agree": 1, "disagree": 0}, "mean_difference": -0.11, "mean_absolute_difference_as_percent_of_the_mean_size": 4.9, "mean_absolute_difference_in_changes_between_members_as_percent_of_their_mean_size": 2.3}, "rev-vdW-DF2 against r²SCAN+rVV10": {"on_each_member's_sign": {"agree": 2, "disagree": 0}, "on_each_pair's_order": {"agree": 1, "disagree": 0}, "mean_difference": -0.26, "mean_absolute_difference_as_percent_of_the_mean_size": 11.6, "mean_absolute_difference_in_changes_between_members_as_percent_of_their_mean_size": 2.3}, "RPBE against r²SCAN+rVV10": {"on_each_member's_sign": {"agree": 2, "disagree": 0}, "on_each_pair's_order": {"agree": 1, "disagree": 0}, "mean_difference": -0.505, "mean_absolute_difference_as_percent_of_the_mean_size": 22.5, "mean_absolute_difference_in_changes_between_members_as_percent_of_their_mean_size": 19.5}}}]}